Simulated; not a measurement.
{"formula": "ZnWN2", "space_group": "P6_3/mmc", "property": "point defect", "of": {"defect": "Mn on Zn's site"}, "method": {"name": "HSE06 supercell at one k-point, with the atoms held where r²SCAN left them after a search in PBEsol, and corrected for its size", "program": "VASP 6.6.1, with our DFT code for the band gap and the permittivities, and pydefect 0.10.1 for the correction", "known_error": "Twelve levels of V to Ni in five semiconductors, none an oxide or halide, lay 0.2 eV too near the valence band on average and up to 0.75."}, "notes": ["Charges from +3 to −1 were calculated, in a supercell of 96 atoms whose images lie 10.1 Å apart. There, at one mean-value k-point, away from Γ, VASP relaxed 26 defect structures with PBEsol, and then, with r²SCAN, the best at each charge that the defect held. A relaxation stops, often at its first step in the second functional, once it is predicted to gain under 4 meV more in the first or 8 meV in the second, and that gain is counted. One that runs out of steps may have up to 50 meV left. The size correction (after Kumagai and Oba) uses a static permittivity of 18 to 36 by axis.", "Where Mn has a partly filled d or f shell, its levels are less sure, since its structures and spins come from semilocal functionals, and a hybrid too can misplace such a shell.", "Only the nearest neighbours are listed, so longer bonds may be left out."], "caution": "The crystal's structure or ground state is in some doubt; see the notes after the results.", "structure": {"cell": {"a": 2.904, "c": 10.768}, "sites": [["Zn", "2a", 0, 0, 0], ["W", "2c", "1/3", "2/3", 0.25], ["N", "4f", "1/3", "2/3", 0.6294]], "relaxed_in": "r²SCAN", "starting_structure": "a calculated one from the Open Quantum Materials Database"}, "values": {"host_band_gap_eV": 0.96, "stable_charges": [0], "transition_levels": []}, "ground_state": {"method": "r²SCAN", "program": "our DFT code", "energy_above_hull_meV_per_atom": 35, "magnetic_order": "none"}, "notes_on_the_results": {"notes": ["VASP then ran HSE06 on three of the defect's structures and on the perfect cell, with the atoms held. Those are the states that were stable in r²SCAN or might become so, with any other spin that lay lowest in PBEsol but that neither of the two could hold, and the hybrid hasn't tested any other charge. The valence-band top is the perfect cell's highest level, moved by r²SCAN's step from its k-point to the true top, and the gap of 1.0 eV is HSE06's by our DFT code. These values leave out spin–orbit coupling, which hardly changes the ground state's gap.", "The defect is neutral at every Fermi level, with no level found in the gap. No positive state was found to be stable in the gap. No negative state was found to be stable in the gap.", "Counting from the valence-band top, the study from r²SCAN's energies, in the same gap, has no level in the gap.", "At a charge of 0, with five unpaired electrons and 92% of the atoms' spin on one Mn, it has 6 N at 2.19 Å, where Zn had 6 N at 2.18 Å.", "In HSE06 some of the charge is in a band at a charge of +1 and −1, so those are left out.", "The remaining notes are on the crystal's structure and ground state.", "Another structure of this formula, one built by analogy with a form of ZnMoN₂, in space group P6_3mc, lies 24 meV per atom below the crystal.", "In r²SCAN, a gap as narrow as this crystal's is often half the real one, or less."]}, "run_times": {"this_property": ["Our DFT code, r²SCAN single point (8 atoms, 192 k-points): 8 s on 4 vCPUs (Intel Xeon Platinum 8375C).", "Our DFT code, HSE06 single point with band energies (8 atoms, 243 k-points, bands at 2 k-points): 37 s on 16 vCPUs (AMD EPYC).", "Our DFT code, HSE06 single point (8 atoms, 243 k-points): 33 s on 16 vCPUs (Intel Xeon).", "Our DFT code, r²SCAN single point with band energies (8 atoms, 300 k-points, bands at 4 k-points): 6 s on 4 vCPUs (AMD EPYC).", "Our DFT code, r²SCAN DFPT Γ-point phonons, permittivity and Born charges with their ground state (8 atoms, 243 k-points, further k-points of its own for the field's response): 15 s on 16 vCPUs (AMD EPYC).", "pydefect, finite-size charge corrections, 29 runs: 2 to 3 s each on 4 vCPUs, summing to 72 s.", "Its runs, timed or not, include those on the perfect crystal, and the semilocal search for the defect's structures."]}}